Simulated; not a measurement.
{"title": "Infrared bands before and after a step. GeH₄(g) → GeH₃* + H*, at the two atoms of one dimer (bare Si and bare Ge) on otherwise H-covered Si(001)-2×1", "sort": "dissociative adsorption", "process": "epitaxy on Si from the vapour, or its doping, pretreatment or contamination", "equation": "GeH₄(g) → GeH₃* + H*", "surface": "H-covered Si(001)-2×1: rows of dimers, eight to a cell. Each dangling bond bears H, except at the reacting site. The site is the two atoms of one dimer (Si and Ge), which are bare. What it costs to uncover a site isn't counted. In the equation, * marks a group on the surface.", "molecules": ["germane"], "series": [{"series": "dissociative adsorption, as the site's atoms change (reaction: GeH₄(g) → GeH₃* + H*; crystal: Si; face: (001)-2×1; cover of the other sites: H; site: the two atoms of one dimer)", "what_changes": "the site's atoms", "here": "at the two atoms of one dimer (bare Si and bare Ge)"}, {"series": "dissociative adsorption, as the reaction changes (crystal: Si; face: (001)-2×1; cover of the other sites: H; at the two atoms of one dimer (bare Si and bare Ge))", "what_changes": "the reaction", "here": "GeH₄(g) → GeH₃* + H*"}, {"series": "dissociative adsorption, as the cover of the other sites changes (reaction: GeH₄(g) → GeH₃* + H*; crystal: Si; face: (001)-2×1; at the two atoms of one dimer (bare Si and bare Ge))", "what_changes": "the cover of the other sites", "here": "H"}, {"series": "dissociative adsorption, as the face changes (reaction: GeH₄(g) → GeH₃* + H*; crystal: Si; cover of the other sites: H; site's atoms: Si and Ge)", "what_changes": "the face", "here": "(001)-2×1, at the two atoms of one dimer (bare Si and bare Ge)"}], "method": {"structures": "The slab has 7 atomic layers, and was built at the bulk's r²SCAN+rVV10 lattice constants. Its lowest two layers are held, as is the underside's ending of H. The top's reconstruction and cover were chosen, and weren't tested against others. A learned potential (or in a few steps a rule) proposed the step's product, and r²SCAN+rVV10 in our DFT code relaxed it and the surface before the step. Lower forms may exist. The group at Ge159 after the step was first turned by half a turn about its bond to Ge12, from the top of its torsion. The periodic cell is 15.37 by 15.37 Å at 90°, with about 10 Å of vacuum along z. For this record each method relaxed all but the 64 held atoms again, in that same cell, by our quasi-Newton optimiser on VASP's forces, to 0.015 eV/Å unless a doubt says otherwise.", "dft": "Plane-wave PAW DFT in VASP 6.6.1, with a cutoff of 520 eV, the single k-point (0.25, 0.25), Gaussian smearing of 0.02 eV, a dipole correction, and no spin unless a note says so. A value is r²SCAN+rVV10's unless it names another method.", "vibrations": "Each method's force constants are from central differences of its forces, at ±0.03 Å, or ±0.015 Å for an H on C, N, O, F or another H. Only the atoms whose positions are listed move: the added and the reacting groups, some other groups whose bond to H the step stretches, shortens or turns, and some of the atoms that hold them. The others are held in place, and atoms that a translation of the slab relates share their constants.", "bands": "A band gathers nearby modes with one assignment, and gives their summed intensity and their mean wavenumber, weighted by the intensities of r²SCAN+rVV10's modes. Another method's modes, and those with every moving H replaced by D, are matched by overlap, and left out where that is poor. Modes under 300 cm⁻¹ aren't given, nor the slab's own, nor most that are dark because like groups move out of phase. A band's coupling is the kinetic energy that the held neighbours would have as free masses, as a share of its own. It's stated from 4%, where the band is less sure, and the band is left out from 8%, or from 30% for a ligand's own motion. Some that are given still lie among the slab's own phonons, and would mix with them.", "assignments": "Our code makes the assignments, by each bond's share of the potential energy and the bends' kinetic energies. Shares are rough for bends, and for bonds in a ring or a bridge, so a name with a share under half is unsure too. “On” lists a group's bonded neighbours, and a dash says nothing of a bond's order. Symmetric and antisymmetric compare a bridge's bonds to like atoms, and otherwise the like bonds of the atom that is named first. A force constant is the Cartesian one between the bond's two atoms, along the bond, and not a valence one.", "intensities": "An intensity is the usual double-harmonic one, per mole of cells, for only the named directions of the field. The normal one is from the slope of the whole cell's dipole, so it includes the slab's screening, and is that for a field in the vacuum. That slope is found from the forces in fields of ±0.1 V/Å. The in-plane one sums both directions, from PBEsol's Born charges by perturbation theory, with no dipole correction. These are rough on so few k-points, and what their sum misses zero by is taken off the slab's own heavy atoms.", "anharmonicity": "“With anharmonicity” is an estimate for stretches of H, which takes each bond as a Morse oscillator whose exponent is from DFT's forces at ±0.06 Å, with one exponent for all of a carbon's H. It's rough for hydrogen-bonded groups."}, "known_errors": ["Against 31 measured bands of groups on semiconductors, r²SCAN+rVV10's wavenumbers (with anharmonicity for stretches of H, and otherwise harmonic) are a median 0.6% off, or 12 cm⁻¹, with 12 too high. 30 are within 6%, and the worst is 7% off. Of 23 differences of 20 cm⁻¹ or more between like bands, 23 have the right sign, and their median error is 30%. That passed our marks, which were a median of 2.5%, nine in ten within 6%, four signs in five, and differences to 50%.", "Intensities weren't checked on surfaces. In 21 measured bands of 8 small gases, r²SCAN+rVV10's are a median 18% off, and lie between 0.7 and 1.6 times the measured ones, which are themselves unsure by 10 to 20%.", "The former's intensities of over 10 km/mol changed by a median of under 1% (at most 87%).", "The former's intensities of over 10 km/mol changed by a median 3% (at most 25%).", "Wavenumbers are unscaled, and are for this one structure at rest, with its periodic images moving in phase. Overtones, Fermi resonances, line widths, temperature, other conformers and sites, and coupling to groups that are held are all left out."], "after_the_step": {"moving_atoms": "Ge₂SiH₄", "modes_given": "11 of 21", "bands": [{"assignment": "Si–H stretch of SiH on Ge and two Si", "at": "Si11", "modes": 1, "harmonic_per_cm": {"r²SCAN+rVV10": 2154, "rev-vdW-DF2": 2075, "PBEsol": 2093}, "with_anharmonicity_per_cm": 2072, "harmonic_with_D_per_cm": 1549, "bond_Å": {"r²SCAN+rVV10": 1.493, "rev-vdW-DF2": 1.506, "PBEsol": 1.507}, "force_constant_eV_per_Å2": 16.1}, {"assignment": "antisymmetric Ge–H stretch of GeH₃ on Ge", "at": "Ge159", "modes": 2, "harmonic_per_cm": {"r²SCAN+rVV10": 2146, "rev-vdW-DF2": 2068, "PBEsol": 2087}, "with_anharmonicity_per_cm": 2069, "harmonic_with_D_per_cm": 1530, "normal_intensity_km_per_mol": {"r²SCAN+rVV10": 5.7, "rev-vdW-DF2": 8.0, "PBEsol": 11}, "in_plane_intensity_km_per_mol": {"PBEsol": 220}, "bond_Å": {"r²SCAN+rVV10": 1.529, "rev-vdW-DF2": 1.541, "PBEsol": 1.536}, "force_constant_eV_per_Å2": 15.8}, {"assignment": "symmetric Ge–H stretch of GeH₃ on Ge", "at": "Ge159", "modes": 1, "harmonic_per_cm": {"r²SCAN+rVV10": 2125, "rev-vdW-DF2": 2040, "PBEsol": 2058}, "with_anharmonicity_per_cm": 2047, "harmonic_with_D_per_cm": 1506, "normal_intensity_km_per_mol": {"r²SCAN+rVV10": 37, "rev-vdW-DF2": 34, "PBEsol": 24}, "in_plane_intensity_km_per_mol": {"PBEsol": 65}, "bond_Å": {"r²SCAN+rVV10": 1.529, "rev-vdW-DF2": 1.542, "PBEsol": 1.537}, "force_constant_eV_per_Å2": 15.8}, {"assignment": "antisymmetric deformation of GeH₃ on Ge", "at": "Ge159", "modes": 2, "harmonic_per_cm": {"r²SCAN+rVV10": 878, "rev-vdW-DF2": 847, "PBEsol": 842}, "harmonic_with_D_per_cm": 624, "normal_intensity_km_per_mol": {"r²SCAN+rVV10": 1.7, "rev-vdW-DF2": 2.1, "PBEsol": 1.5}}, {"assignment": "umbrella of GeH₃ on Ge", "at": "Ge159", "modes": 1, "harmonic_per_cm": {"r²SCAN+rVV10": 767, "rev-vdW-DF2": 741, "PBEsol": 730}, "harmonic_with_D_per_cm": 550}, {"assignment": "bend of SiH on Ge and two Si", "at": "Si11", "modes": 2, "harmonic_per_cm": {"r²SCAN+rVV10": 622, "rev-vdW-DF2": 594, "PBEsol": 585}, "range_per_cm": [614, 625], "harmonic_with_D_per_cm": 461, "normal_intensity_km_per_mol": {"r²SCAN+rVV10": 0.7, "rev-vdW-DF2": 0.6, "PBEsol": 0.5}}, {"assignment": "rock of GeH₃ on Ge", "at": "Ge159", "modes": 2, "harmonic_per_cm": {"r²SCAN+rVV10": 459, "rev-vdW-DF2": 440, "PBEsol": 441}, "range_per_cm": [453, 461], "harmonic_with_D_per_cm": 339, "normal_intensity_km_per_mol": {"r²SCAN+rVV10": 0.8, "rev-vdW-DF2": 1.0, "PBEsol": 0.8}}], "agreement": "rev-vdW-DF2's wavenumbers lie a mean 3.8% below r²SCAN+rVV10's, and it agrees on the order of 5 of 5 pairs of bands 20 to 200 cm⁻¹ apart. PBEsol's wavenumbers lie a mean 3.9% below r²SCAN+rVV10's, and it agrees on the order of 5 of 5 pairs of bands 20 to 200 cm⁻¹ apart."}, "difference_spectrum": {"about": "r²SCAN+rVV10's harmonic spectrum of the moving groups alone, after the step less before, for a field along the normal, with Gaussian lines 20 cm⁻¹ wide at half height. These are its largest peaks above 950 cm⁻¹ that come from the bands given, each as the km/mol of one line of the same height. A band that only shifts makes a loss beside a gain, though one of the two can be too low or too weak to be listed. Gases aren't included. Nor are any groups that were held, whose intensities can change by as much or more, as an adsorbate screens or turns them.", "peaks": [{"per_cm": 2152, "mostly": "Si–H stretch of SiH on Ge and two Si"}, {"per_cm": 2125, "mostly": "symmetric Ge–H stretch of GeH₃ on Ge"}]}, "notes": ["No bands were calculated before the step, where the reacting site has only bare atoms."], "run_times": ["r²SCAN+rVV10 relaxation in VASP, after a rough warm-up in PBEsol (163 atoms): 5,358 s on 32 vCPUs (AMD EPYC).", "r²SCAN+rVV10 force constants and dipole derivatives by finite differences in VASP, after a rough warm-up in PBEsol, 2 runs (163 atoms): 7,850 to 20,242 s each on 32 vCPUs (AMD EPYC, Intel Xeon).", "r²SCAN+rVV10 forces in two fields along the normal in VASP, after a rough warm-up in PBEsol (163 atoms): 2,287 s on 32 vCPUs (AMD EPYC).", "rev-vdW-DF2 relaxation in VASP, after a rough warm-up in PBEsol (163 atoms): 2,927 s on 16 vCPUs (AMD EPYC).", "rev-vdW-DF2 force constants and dipole derivatives by finite differences in VASP, after a rough warm-up in PBEsol (163 atoms): 15,597 s on 16 vCPUs (AMD EPYC).", "rev-vdW-DF2 forces in two fields along the normal in VASP, after a rough warm-up in PBEsol (163 atoms): 1,477 s on 16 vCPUs (AMD EPYC).", "PBEsol relaxation in VASP, after a rough warm-up in PBEsol (163 atoms): 717 s on 16 vCPUs (AMD EPYC).", "PBEsol force constants and dipole derivatives by finite differences in VASP, after a rough warm-up in PBEsol (163 atoms): 6,581 s on 16 vCPUs (Intel Xeon).", "PBEsol Born charges by perturbation theory in VASP, after a rough warm-up in PBEsol (163 atoms): 2,673 s on 16 vCPUs (Intel Xeon).", "PBEsol forces in two fields along the normal in VASP, after a rough warm-up in PBEsol (163 atoms): 716 s on 16 vCPUs (Intel Xeon)."]}